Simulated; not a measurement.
{"formula": "Y3IrO6", "space_group": "R-3", "property": "point defect", "of": {"defect": "Mg on Y's site"}, "method": {"name": "r²SCAN supercell at one k-point, searched from several starting structures in PBEsol, relaxed in VASP, given its energies by single points in our DFT code, corrected for its size, and set against HSE06's band edges", "program": "VASP 6.6.1 for the supercells' structures, with our DFT code for their energies, our DFT code for the band edges and the permittivity, and pydefect 0.10.1 for the correction", "known_error": "Twenty-four acceptors' levels were 0.26 eV from measured ones on average, and mostly too deep, and localised holes were up to 0.8 eV too deep; formation energies were 0.5 eV off for Schottky and Frenkel pairs, nearly all in halides, and a like calculation of neutral oxygen vacancies was 0.8 eV off. All those tests but the oxygen vacancies' had VASP's energies for the supercells, and not our DFT code's. The cells weren't relaxed again in our DFT code, which would usually change the energies only slightly. A capture's relaxation and emission peak are more sensitive to that."}, "notes": ["Charges from +1 to −1 were calculated, in a supercell of 60 atoms whose images lie 9.7 Å apart. There, at one mean-value k-point, away from Γ, VASP relaxed nine defect structures with PBEsol, and then, with r²SCAN, the best at each charge that the defect held. A relaxation stops, often at its first step in the second functional, once it is predicted to gain under 4 meV more in the first or 8 meV in the second, and that gain is counted. One that runs out of steps may have up to 50 meV left. The size correction (after Kumagai and Oba) uses a static permittivity of 13.2 to 13.6 by axis.", "Only the nearest neighbours are listed, so longer bonds may be left out. In such a compound of Ir, HSE06's gap may be too wide as well as too narrow, and the levels' depths err with it. The edges' error also passes into the formation energies of charged states, and of those with a shallow or localised carrier.", "The remaining notes are on the crystal's structure and ground state.", "In our tests on compounds of Rh, Ir, Pd, Pt or Au with oxygen or a halogen, the gap in r²SCAN was typically 30 to 50% narrower than HSE06's, which may itself be too wide.", "With spin–orbit coupling a gap in r²SCAN is usually too narrow, so it needn't be nearer the real one than the gap without."], "caution": "Some of these results are doubtful; see the notes after them.", "structure": {"cell": {"a": 9.669, "c": 9.996}, "sites": [["Y", "18f", 0.0464, 0.267, 0.1865], ["Ir", "3a", 0, 0, 0], ["Ir", "3b", 0, 0, 0.5], ["O", "18f", 0.0305, 0.197, 0.8939], ["O", "18f", 0.0366, 0.2094, 0.4017]], "relaxed_in": "r²SCAN", "starting_structure": "a calculated one from the Alexandria database"}, "values": {"host_band_gap_eV": 3.85, "stable_charges": [0, -1], "further_charges_may_be_stable": true, "transition_levels": [{"charges": "0/-1", "above_valence_band_eV": 1.0, "below_conduction_band_eV": 2.85, "kind": "hole localised at the defect"}], "formation_energy_with_fermi_level_at_valence_band_top_eV": {"0": 0.41, "-1": 1.41}, "formation_energy_with_fermi_level_in_mid_gap_eV": -0.52, "growth_for_these_energies": {"favours_the_defect": "most", "chemical_potentials_from_elements_at_0_K_eV": {"Mg": -4.45, "Y": -7.44}, "in_equilibrium_with": ["the phases into which the crystal would decompose, in its place", "elemental Ir", "solid Y₂O₃ from the Materials Project", "solid Y₂Ir₂O₇ from the Materials Project", "solid MgO from the Materials Project"]}, "unpaired_electrons": {"0": 1, "-1": 0}, "capture_of_a_carrier": {"charge_before": 0, "captures": "electron", "zero_phonon_line_eV": 2.85, "relaxation_energy_eV": 0.72, "mean_phonon_energy_meV": 71, "huang_rhys_factor": 10.2, "classical_barrier_to_nonradiative_capture_eV": 1.56, "emission_peak_if_radiative_eV": 2.13, "emission_width_at_300_K_eV": 0.57}}, "ground_state": {"method": "r²SCAN", "program": "our DFT code", "energy_above_hull_meV_per_atom": 78, "magnetic_order": "none"}, "notes_on_the_results": {"notes": ["Aligned by the mean electrostatic potential, HSE06's valence-band top lies 0.87 eV below r²SCAN's, and its conduction-band bottom 0.56 eV above r²SCAN's, whose gap is 2.42 eV with the supercell's settings. These values leave out spin–orbit coupling, which narrows the ground state's gap by 0.21 eV. Unless it is said below, a deep level stays put while those edges move, so its depth changes by that edge's shift.", "The formation energies and levels are from single points in our DFT code with r²SCAN, at the same k-point, on the structures that VASP relaxed: the perfect cell's and the defect's at charges of +1, 0 and −1, and also as the trapped hole distorts it. The elements' energies are our DFT code's too, as the chemical potentials are. The structures, the spins, the orbitals that decide which states count and the relaxation that follows a capture are VASP's. So are r²SCAN's own gap and band edges above, and the energy by which the perfect crystal traps a carrier, which therefore compares only roughly with the energies here.", "At the level (0/−1) the hole is localised on a single Ir (one with 6 O neighbours). Its energy is taken from the orbital that it empties, in the distorted cell with that orbital filled, since r²SCAN would spread it out, and moves with the valence-band top from r²SCAN to HSE06. It isn't known whether the defect can turn positive, since no starting structure put a second hole into the first one's distortion.", "At a charge of −1, it has 6 O at 2.07 to 2.31 Å, where Y had 6 O at 2.21 to 2.33 Å. At a charge of 0 the defect has the localised hole. 73% of its orbital is on one Ir. The Ir's 6 bonds to O, of 2.09 to 2.14 Å, shorten by between 0.02 and 0.08 Å.", "These energies put the crystal 78 meV per atom above its competing phases of other formulas, so it is taken as level with them, which narrows the chemical potentials' range or fixes them.", "At a charge of 0 the defect can capture an electron from the conduction-band bottom, which frees 2.85 eV. The atoms then move, by 1.5 amu^½ Å in mass-weighted distance, and give 0.72 eV to phonons, so the emission peaks at 2.13 eV. Of that relaxation, 0.27 eV is the correction for the cell's size, mostly for the ions' polarisation beyond it. The motion and its forces are only those within the cell. By the forces that set off that motion, the phonons' mean energy is 71 meV, and so the Huang–Rhys factor is 10. That makes the band 0.53 eV wide at half its height in the cold, and 0.57 eV at 300 K. The two states' parabolas cross 1.6 eV up, which is the classical barrier to capture without light. Any error in HSE06's gap passes into these energies. Stiff modes rule the phonons' mean energy, so the Huang–Rhys factor is a lower bound. The electron is taken from its band's edge, though by this method it first traps itself in this crystal, by 1.14 eV, which would lower the zero-phonon line by as much. In our tests in GaN, this method's emission peaks were 0.15 to 0.9 eV too low.", "By this method a hole also traps itself in the perfect crystal, by 0.64 eV, so no more than the rest of its depth binds it to the defect.", "O₂ is taken as no richer than at 1000 K and 1 bar, and all else is at 0 K. With the Fermi level less than 2.44 eV below the conduction-band bottom its energy is below zero, so it would form until it had pushed the Fermi level back. No growth is in equilibrium with so unstable a crystal. Its own atoms' chemical potentials are on average 0.08 eV higher than those that are used, and one element's may be many times that, which would shift the formation energies, but not the levels."]}, "run_times": {"this_property": ["Our DFT code, r²SCAN single point, 6 runs: from 11 s (20 atoms, 54 k-points) to 2.3 min (60 atoms, 1 k-point, spin-polarised, charged cell) on 4 vCPUs (Intel Xeon), summing to 5.5 min.", "Our DFT code, HSE06 single point with band energies (20 atoms, 54 k-points, bands at 1 k-point): 72 s on 16 vCPUs (AMD EPYC).", "Our DFT code, r²SCAN single point with band energies, 2 runs (20 atoms, 81 k-points): 7 s (bands at 4 k-points) and 12 s (bands at 13 k-points) on 4 vCPUs.", "Our DFT code, r²SCAN DFPT Γ-point phonons, permittivity and Born charges with their ground state (20 atoms, 54 k-points, further k-points of its own for the field's response): 2.7 min on 4 vCPUs (Intel Xeon 6975P-C).", "pydefect, finite-size charge corrections, 20 runs: 2 to 4 s each on 4 vCPUs (AMD EPYC), summing to 47 s.", "Its runs, timed or not, include those on the perfect crystal, and any on an element, but not those behind its hull of competing phases."]}}